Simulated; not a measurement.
{"material": "amorphous Hf₀.₇Si₀.₃O₁.₄₅N₀.₃₆ on 4H-SiC", "family": "amorphous insulators on GaN and silicon carbide", "design": {"channel": "4H-SiC", "host": "Hf", "guest": "Si", "share": 0.3, "nitrogen": 0.2}, "what": "one periodic stack of amorphous Hf₀.₇Si₀.₃O₁.₄₅N₀.₃₆ and 4H-SiC(0001), with two interfaces", "formula": "Hf26C120H24N16O62Si131", "method": "Quenched from the melt with the learned potential PET-MAD, and partly relaxed in r²SCAN with the channel's inner planes held. The barriers use this stack's line-up, HSE06 edges for the channel, and dielectric-dependent PBE0 edges for the vibrating glass. The channel is two mirrored halves, whose backs are capped with hydrogen and face each other across a gap.", "check_against_measurements": {"summary": "Barriers for holes were compared with 18 photoemission values from three groups, mostly of simple oxides on GaN. A change of insulator within one group's values was 0.63 eV off, against 1.03 eV for predicting no change, but among the metal oxides alone it was hardly better than predicting no change. Barriers for electrons failed the same check (1.6 eV off, no better than no change), and oxynitrides, the interface's own dipole and the other properties are unchecked.", "properties": {"barrier for holes": {"bar": "missed, with an error in a change of 0.63 eV, where 0.5 was allowed and predicting no change gives 1.03", "least_change_taken_as_resolved": "0.65 eV"}}, "failed": {"barrier for electrons": "an error in a change of 1.63 eV, against a bar of 0.50 and 1.60 for predicting no change"}}, "known_limit": "Against 12 measured cases on GaN and SiC, ten of this method's conduction edges were within about 0.8 eV, as often high as low. MgO's was about 3 eV too low, and that of an oxide of Al and Ti 1.5 eV too high. So a change in the barrier for electrons between insulators was no better than predicting none.", "caveats": ["By our own rule, a cell is partly crystallised if its cations' strongest Bragg peak is over half a perfect crystal's. Glassy ones have 0.15 to 0.4 of it, and some lie between.", "The hybrid's gaps of these glasses can miss those of real films by about 2 eV either way. Silica's is 9.9 eV against a measured 8.9 (Afanas'ev and Stesmans, 2000), and MgO's barriers on GaN are 2.3 eV for holes and 0.1 for electrons, against a measured 1.2 and 2.8 (Supardan and colleagues, 2019)."], "against_photoemission": "This very pair wasn't compared. In the check's HfO₂ on 4H-SiC, the insulator's conduction edge over the channel's valence edge is 0.23 eV above one group's measured value, and the barrier for holes is 0.57 eV above one group's measured value. Nitrogen moves the valence edge, and this design may miss by another amount.", "quench_ps": 13.8, "partly_crystallised": false, "strongest_bragg_peak_of_the_cations": 0.251, "barriers_ev": {"electrons": 1.118, "holes": 1.017}, "r2scan_gap_at_one_k_point_ev": 2.867, "largest_force_left_ev_angstrom": 0.08, "structure_from_learned_potential": {"lattice_angstrom": [[9.228, 5.328, 0.0], [-9.228, 5.328, 0.0], [0.0, 0.0, 45.226]], "sites_fractional": [["Si", 0.0015, 0.5015, 0.6066], ["Si", 0.1636, 0.8358, 0.6058], ["Si", 0.995, 0.9987, 0.6039], ["Si", 0.1646, 0.3332, 0.605], ["Si", 0.3325, 0.6696, 0.606], ["Si", 0.3293, 0.1651, 0.6031], ["Si", 0.4973, 0.4994, 0.6074], ["Si", 0.6609, 0.8289, 0.6066], ["Si", 0.5022, 0.0026, 0.6063], ["Si", 0.6657, 0.3315, 0.6079], ["Si", 0.8292, 0.6651, 0.6062], ["Si", 0.8351, 0.1727, 0.6077], ["C", 0.1658, 0.6699, 0.5927], ["C", 0.3334, 0.9998, 0.592], ["C", 0.1635, 0.1666, 0.5906], ["C", 0.3328, 0.5011, 0.5928], ["C", 0.4991, 0.835, 0.5919], ["C", 0.4988, 0.3337, 0.5932], ["C", 0.6625, 0.6641, 0.5922], ["C", 0.8285, 0.0004, 0.5935], ["C", 0.6674, 0.168, 0.5925], ["C", 0.8321, 0.499, 0.5933], ["C", 0.9964, 0.8317, 0.5915], ["C", 0.9999, 0.3345, 0.5918], ["Si", 0.1664, 0.6674, 0.5505], ["Si", 0.3336, 0.9995, 0.55], ["Si", 0.1659, 0.1668, 0.5494], ["Si", 0.3337, 0.5005, 0.5505], ["Si", 0.5001, 0.8338, 0.5504], ["Si", 0.5004, 0.334, 0.5506], ["Si", 0.6654, 0.6659, 0.5505], ["Si", 0.8319, 0.0002, 0.5508], ["Si", 0.6672, 0.167, 0.5507], ["Si", 0.833, 0.4994, 0.551], ["Si", 0.9992, 0.8325, 0.55], ["Si", 0.9996, 0.3333, 0.5503], ["C", 0.1667, 0.5, 0.5365], ["C", 0.3333, 0.8333, 0.5365], ["C", 0.1667, 1.0, 0.5365], ["C", 0.3333, 0.3333, 0.5365], ["C", 0.5, 0.6667, 0.5365], ["C", 0.5, 0.1667, 0.5365], ["C", 0.6667, 0.5, 0.5365], ["C", 0.8333, 0.8333, 0.5365], ["C", 0.6667, 1.0, 0.5365], ["C", 0.8333, 0.3333, 0.5365], ["C", 0.0, 0.6667, 0.5365], ["C", 0.0, 0.1667, 0.5365], ["Si", 0.1667, 0.5, 0.4946], ["Si", 0.3333, 0.8333, 0.4946], ["Si", 0.1667, 1.0, 0.4946], ["Si", 0.3333, 0.3333, 0.4946], ["Si", 0.5, 0.6667, 0.4946], ["Si", 0.5, 0.1667, 0.4946], ["Si", 0.6667, 0.5, 0.4946], ["Si", 0.8333, 0.8333, 0.4946], ["Si", 0.6667, 1.0, 0.4946], ["Si", 0.8333, 0.3333, 0.4946], ["Si", 0.0, 0.6667, 0.4946], ["Si", 0.0, 0.1667, 0.4946], ["C", 0.1667, 0.6667, 0.4806], ["C", 0.3333, 0.0, 0.4806], ["C", 0.1667, 0.1667, 0.4806], ["C", 0.3333, 0.5, 0.4806], ["C", 0.5, 0.8333, 0.4806], ["C", 0.5, 0.3333, 0.4806], ["C", 0.6667, 0.6667, 0.4806], ["C", 0.8333, 0.0, 0.4806], ["C", 0.6667, 0.1667, 0.4806], ["C", 0.8333, 0.5, 0.4806], ["C", 0.0, 0.8333, 0.4806], ["C", 0.0, 0.3333, 0.4806], ["Si", 0.1667, 0.6667, 0.4389], ["Si", 0.3333, 0.0, 0.4389], ["Si", 0.1667, 0.1667, 0.4389], ["Si", 0.3333, 0.5, 0.4389], ["Si", 0.5, 0.8333, 0.4389], ["Si", 0.5, 0.3333, 0.4389], ["Si", 0.6667, 0.6667, 0.4389], ["Si", 0.8333, 0.0, 0.4389], ["Si", 0.6667, 0.1667, 0.4389], ["Si", 0.8333, 0.5, 0.4389], ["Si", 0.0, 0.8333, 0.4389], ["Si", 0.0, 0.3333, 0.4389], ["C", 1.0, 0.5, 0.4251], ["C", 0.1667, 0.8333, 0.4251], ["C", 0.0, 0.0, 0.4251], ["C", 0.1667, 0.3333, 0.4251], ["C", 0.3333, 0.6667, 0.4251], ["C", 0.3333, 0.1667, 0.4251], ["C", 0.5, 0.5, 0.4251], ["C", 0.6667, 0.8333, 0.4251], ["C", 0.5, 1.0, 0.4251], ["C", 0.6667, 0.3333, 0.4251], ["C", 0.8333, 0.6667, 0.4251], ["C", 0.8333, 0.1667, 0.4251], ["Si", 1.0, 0.5, 0.3832], ["Si", 0.1667, 0.8333, 0.3832], ["Si", 0.0, 0.0, 0.3832], ["Si", 0.1667, 0.3333, 0.3832], ["Si", 0.3333, 0.6667, 0.3832], ["Si", 0.3333, 0.1667, 0.3832], ["Si", 0.5, 0.5, 0.3832], ["Si", 0.6667, 0.8333, 0.3832], ["Si", 0.5, 1.0, 0.3832], ["Si", 0.6667, 0.3333, 0.3832], ["Si", 0.8333, 0.6667, 0.3832], ["Si", 0.8333, 0.1667, 0.3832], ["C", 0.1667, 0.6667, 0.3693], ["C", 0.3333, 0.0, 0.3693], ["C", 0.1667, 0.1667, 0.3693], ["C", 0.3333, 0.5, 0.3693], ["C", 0.5, 0.8333, 0.3693], ["C", 0.5, 0.3333, 0.3693], ["C", 0.6667, 0.6667, 0.3693], ["C", 0.8333, 0.0, 0.3693], ["C", 0.6667, 0.1667, 0.3693], ["C", 0.8333, 0.5, 0.3693], ["C", 0.0, 0.8333, 0.3693], ["C", 0.0, 0.3333, 0.3693], ["H", 0.1667, 0.6667, 0.3456], ["H", 0.3333, 0.0, 0.3456], ["H", 0.1667, 0.1667, 0.3456], ["H", 0.3333, 0.5, 0.3456], ["H", 0.5, 0.8333, 0.3456], ["H", 0.5, 0.3333, 0.3456], ["H", 0.6667, 0.6667, 0.3456], ["H", 0.8333, 0.0, 0.3456], ["H", 0.6667, 0.1667, 0.3456], ["H", 0.8333, 0.5, 0.3456], ["H", 0.0, 0.8333, 0.3456], ["H", 0.0, 0.3333, 0.3456], ["Si", 0.0003, 0.5006, 0.9999], ["Si", 0.1668, 0.8404, 0.0024], ["Si", 0.9973, 0.9963, 0.9964], ["Si", 0.1623, 0.3297, 0.9986], ["Si", 0.3328, 0.672, 0.9975], ["Si", 0.3322, 0.1732, 0.9977], ["Si", 0.5008, 0.5023, 0.0], ["Si", 0.6647, 0.8326, 0.0012], ["Si", 0.4993, 0.0053, 0.0017], ["Si", 0.6673, 0.3348, 0.9997], ["Si", 0.8354, 0.6697, 0.0014], ["Si", 0.8348, 0.1679, 0.0002], ["C", 0.1661, 0.6691, 0.0129], ["C", 0.3334, 0.0068, 0.0146], ["C", 0.1629, 0.1647, 0.0124], ["C", 0.3316, 0.5015, 0.0118], ["C", 0.4979, 0.8345, 0.014], ["C", 0.5003, 0.3356, 0.0134], ["C", 0.6667, 0.6668, 0.0141], ["C", 0.8339, 0.0001, 0.0132], ["C", 0.6693, 0.1704, 0.0142], ["C", 0.8344, 0.5015, 0.0137], ["C", 0.9981, 0.8356, 0.0146], ["C", 0.0004, 0.3349, 0.0141], ["Si", 0.1668, 0.6667, 0.0554], ["Si", 0.3334, 0.0019, 0.0559], ["Si", 0.1656, 0.1659, 0.0547], ["Si", 0.3328, 0.5002, 0.0548], ["Si", 0.4992, 0.8331, 0.0557], ["Si", 0.4996, 0.3332, 0.0553], ["Si", 0.6665, 0.6665, 0.0559], ["Si", 0.8342, 0.0004, 0.0553], ["Si", 0.6674, 0.1675, 0.0558], ["Si", 0.8337, 0.5, 0.0557], ["Si", 0.9996, 0.8344, 0.056], ["Si", 0.0002, 0.3334, 0.0557], ["C", 0.1667, 0.5, 0.0695], ["C", 0.3333, 0.8333, 0.0695], ["C", 0.1667, 1.0, 0.0695], ["C", 0.3333, 0.3333, 0.0695], ["C", 0.5, 0.6667, 0.0695], ["C", 0.5, 0.1667, 0.0695], ["C", 0.6667, 0.5, 0.0695], ["C", 0.8333, 0.8333, 0.0695], ["C", 0.6667, 1.0, 0.0695], ["C", 0.8333, 0.3333, 0.0695], ["C", 0.0, 0.6667, 0.0695], ["C", 0.0, 0.1667, 0.0695], ["Si", 0.1667, 0.5, 0.1113], ["Si", 0.3333, 0.8333, 0.1113], ["Si", 0.1667, 1.0, 0.1113], ["Si", 0.3333, 0.3333, 0.1113], ["Si", 0.5, 0.6667, 0.1113], ["Si", 0.5, 0.1667, 0.1113], ["Si", 0.6667, 0.5, 0.1113], ["Si", 0.8333, 0.8333, 0.1113], ["Si", 0.6667, 1.0, 0.1113], ["Si", 0.8333, 0.3333, 0.1113], ["Si", 0.0, 0.6667, 0.1113], ["Si", 0.0, 0.1667, 0.1113], ["C", 0.1667, 0.6667, 0.1253], ["C", 0.3333, 0.0, 0.1253], ["C", 0.1667, 0.1667, 0.1253], ["C", 0.3333, 0.5, 0.1253], ["C", 0.5, 0.8333, 0.1253], ["C", 0.5, 0.3333, 0.1253], ["C", 0.6667, 0.6667, 0.1253], ["C", 0.8333, 0.0, 0.1253], ["C", 0.6667, 0.1667, 0.1253], ["C", 0.8333, 0.5, 0.1253], ["C", 0.0, 0.8333, 0.1253], ["C", 0.0, 0.3333, 0.1253], ["Si", 0.1667, 0.6667, 0.167], ["Si", 0.3333, 0.0, 0.167], ["Si", 0.1667, 0.1667, 0.167], ["Si", 0.3333, 0.5, 0.167], ["Si", 0.5, 0.8333, 0.167], ["Si", 0.5, 0.3333, 0.167], ["Si", 0.6667, 0.6667, 0.167], ["Si", 0.8333, 0.0, 0.167], ["Si", 0.6667, 0.1667, 0.167], ["Si", 0.8333, 0.5, 0.167], ["Si", 0.0, 0.8333, 0.167], ["Si", 0.0, 0.3333, 0.167], ["C", 1.0, 0.5, 0.1808], ["C", 0.1667, 0.8333, 0.1808], ["C", 0.0, 0.0, 0.1808], ["C", 0.1667, 0.3333, 0.1808], ["C", 0.3333, 0.6667, 0.1808], ["C", 0.3333, 0.1667, 0.1808], ["C", 0.5, 0.5, 0.1808], ["C", 0.6667, 0.8333, 0.1808], ["C", 0.5, 1.0, 0.1808], ["C", 0.6667, 0.3333, 0.1808], ["C", 0.8333, 0.6667, 0.1808], ["C", 0.8333, 0.1667, 0.1808], ["Si", 1.0, 0.5, 0.2227], ["Si", 0.1667, 0.8333, 0.2227], ["Si", 0.0, 0.0, 0.2227], ["Si", 0.1667, 0.3333, 0.2227], ["Si", 0.3333, 0.6667, 0.2227], ["Si", 0.3333, 0.1667, 0.2227], ["Si", 0.5, 0.5, 0.2227], ["Si", 0.6667, 0.8333, 0.2227], ["Si", 0.5, 1.0, 0.2227], ["Si", 0.6667, 0.3333, 0.2227], ["Si", 0.8333, 0.6667, 0.2227], ["Si", 0.8333, 0.1667, 0.2227], ["C", 0.1667, 0.6667, 0.2366], ["C", 0.3333, 0.0, 0.2366], ["C", 0.1667, 0.1667, 0.2366], ["C", 0.3333, 0.5, 0.2366], ["C", 0.5, 0.8333, 0.2366], ["C", 0.5, 0.3333, 0.2366], ["C", 0.6667, 0.6667, 0.2366], ["C", 0.8333, 0.0, 0.2366], ["C", 0.6667, 0.1667, 0.2366], ["C", 0.8333, 0.5, 0.2366], ["C", 0.0, 0.8333, 0.2366], ["C", 0.0, 0.3333, 0.2366], ["H", 0.1667, 0.6667, 0.2603], ["H", 0.3333, 0.0, 0.2603], ["H", 0.1667, 0.1667, 0.2603], ["H", 0.3333, 0.5, 0.2603], ["H", 0.5, 0.8333, 0.2603], ["H", 0.5, 0.3333, 0.2603], ["H", 0.6667, 0.6667, 0.2603], ["H", 0.8333, 0.0, 0.2603], ["H", 0.6667, 0.1667, 0.2603], ["H", 0.8333, 0.5, 0.2603], ["H", 0.0, 0.8333, 0.2603], ["H", 0.0, 0.3333, 0.2603], ["O", 0.8511, 0.6141, 0.9088], ["Hf", 0.3279, 0.3597, 0.9329], ["O", 0.9873, 0.3108, 0.9135], ["N", 0.188, 0.3281, 0.7011], ["Hf", 0.3189, 0.7167, 0.9179], ["O", 0.8395, 0.6701, 0.9644], ["O", 0.5109, 0.5059, 0.963], ["Hf", 0.2117, 0.0547, 0.8679], ["O", 0.6403, 0.8054, 0.6427], ["O", 0.2187, 0.1466, 0.7416], ["O", 0.2962, 0.2758, 0.7984], ["O", 0.6709, 0.0009, 0.6858], ["Hf", 0.5858, 0.1382, 0.7601], ["O", 0.0352, 0.9443, 0.8997], ["Si", 0.6212, 0.7152, 0.8408], ["N", 0.4607, 0.4957, 0.7368], ["O", 0.0007, 0.089, 0.7855], ["Hf", 0.4745, 0.4135, 0.8214], ["O", 0.9278, 0.4168, 0.8586], ["O", 0.0195, 0.5023, 0.6421], ["O", 0.2348, 0.7373, 0.8158], ["O", 0.9983, 0.4822, 0.9627], ["Hf", 0.7832, 0.0242, 0.7937], ["Si", 0.5053, 0.2853, 0.8859], ["O", 0.1878, 0.6769, 0.7441], ["N", 0.5167, 0.4141, 0.9083], ["Si", 0.9926, 0.3347, 0.9495], ["Hf", 0.3421, 0.0685, 0.7169], ["O", 0.6579, 0.3151, 0.6437], ["O", 0.0398, 0.8687, 0.7604], ["O", 0.3398, 0.6824, 0.6418], ["Hf", 0.9972, 0.0953, 0.9236], ["O", 0.6358, 0.0987, 0.8015], ["O", 0.6931, 0.842, 0.8157], ["O", 0.3156, 0.8586, 0.6977], ["N", 0.686, 0.3925, 0.8169], ["Si", 0.1188, 0.1536, 0.7143], ["O", 0.2808, 0.9187, 0.8601], ["O", 0.618, 0.7981, 0.8703], ["O", 0.0236, 0.7081, 0.7051], ["O", 0.1606, 0.8636, 0.6424], ["Hf", 0.4748, 0.8295, 0.6701], ["N", 0.1418, 0.3221, 0.96], ["O", 0.2141, 0.6505, 0.8729], ["O", 0.8142, 0.665, 0.6419], ["N", 0.5998, 0.554, 0.789], ["O", 0.8482, 0.1987, 0.6439], ["Hf", 0.6772, 0.4995, 0.9385], ["Hf", 0.1125, 0.4293, 0.8774], ["N", 0.4517, 0.2818, 0.6999], ["Hf", 0.6835, 0.6656, 0.6728], ["O", 0.6678, 0.3288, 0.8754], ["Hf", 0.2783, 0.5143, 0.7351], ["Hf", 0.0072, 0.8049, 0.9336], ["O", 0.1666, 0.3291, 0.6416], ["N", 0.844, 0.1756, 0.9613], ["O", 0.2989, 0.1479, 0.64], ["Si", 0.5519, 0.4089, 0.7257], ["Si", 0.5556, 0.6358, 0.762], ["O", 0.6583, 0.8293, 0.9651], ["Hf", 0.8885, 0.719, 0.7348], ["Hf", 0.3302, 0.3142, 0.6706], ["N", 0.3325, 0.187, 0.9596], ["Hf", 0.7453, 0.9265, 0.7177], ["N", 0.4373, 0.699, 0.7649], ["Hf", 0.7434, 0.2503, 0.8368], ["Hf", 0.349, 0.0228, 0.9403], ["O", 0.0177, 0.7061, 0.8505], ["Hf", 0.0416, 0.3796, 0.6721], ["Si", 0.1455, 0.9991, 0.6548], ["O", 0.7179, 0.7694, 0.7498], ["O", 0.8376, 0.8196, 0.6973], ["O", 0.1859, 0.5717, 0.6961], ["N", 0.3625, 0.003, 0.7632], ["O", 0.5535, 0.1173, 0.7145], ["O", 0.1983, 0.8168, 0.9178], ["O", 0.6702, 0.0706, 0.861], ["N", 0.5027, 0.018, 0.9643], ["N", 0.989, 0.9722, 0.9579], ["Hf", 0.8292, 0.5526, 0.8639], ["O", 0.7129, 0.6358, 0.8499], ["O", 0.1666, 0.8597, 0.9665], ["Si", 0.6985, 0.4694, 0.7825], ["O", 0.3304, 0.6834, 0.9613], ["O", 0.6966, 0.5414, 0.7079], ["O", 0.1634, 0.3491, 0.845], ["O", 0.1418, 0.0245, 0.8276], ["O", 0.6758, 0.35, 0.9633], ["Si", 0.6427, 0.9464, 0.8839], ["Si", 0.1876, 0.7543, 0.8489], ["N", 0.5089, 0.8984, 0.9095], ["O", 0.5119, 0.0059, 0.643], ["O", 0.2803, 0.5109, 0.9097], ["O", 0.4027, 0.2544, 0.8562], ["O", 0.8513, 0.5773, 0.7666], ["N", 0.6053, 0.3383, 0.7549], ["O", 0.0072, 0.999, 0.6401], ["O", 0.458, 0.5797, 0.8359], ["O", 0.7081, 0.0302, 0.753], ["O", 0.549, 0.7298, 0.6963], ["Hf", 0.1711, 0.0404, 0.783], ["O", 0.8983, 0.2221, 0.8146], ["Si", 0.1703, 0.7075, 0.709], ["Hf", 0.6566, 0.9879, 0.9444], ["Hf", 0.1122, 0.2933, 0.8026], ["O", 0.8662, 0.3197, 0.6954], ["O", 0.789, 0.01, 0.9065], ["O", 0.1487, 0.4126, 0.7677], ["O", 0.9501, 0.0827, 0.7206], ["Hf", 0.6863, 0.1949, 0.6749], ["N", 0.1731, 0.0628, 0.6891], ["Hf", 0.3209, 0.7909, 0.7763], ["O", 0.4907, 0.4883, 0.6453], ["O", 0.4047, 0.124, 0.9006], ["O", 0.1906, 0.2166, 0.9019]]}, "structure_after_r2scan": {"lattice_angstrom": [[9.228, 5.328, 0.0], [-9.228, 5.328, 0.0], [0.0, 0.0, 45.226]], "sites_fractional": [["Si", 0.003, 0.5006, 0.6068], ["Si", 0.1648, 0.8346, 0.6057], ["Si", 0.9971, 0.9979, 0.6042], ["Si", 0.1661, 0.3322, 0.605], ["Si", 0.3337, 0.6688, 0.606], ["Si", 0.3301, 0.1634, 0.603], ["Si", 0.4986, 0.4983, 0.6074], ["Si", 0.6629, 0.828, 0.6065], ["Si", 0.5038, 0.0018, 0.6063], ["Si", 0.667, 0.3303, 0.6078], ["Si", 0.8314, 0.6645, 0.606], ["Si", 0.8363, 0.1717, 0.6075], ["C", 0.1668, 0.6689, 0.5927], ["C", 0.3348, 0.9988, 0.592], ["C", 0.1646, 0.1656, 0.5906], ["C", 0.3339, 0.5005, 0.5928], ["C", 0.5006, 0.8342, 0.592], ["C", 0.4996, 0.3324, 0.5933], ["C", 0.6641, 0.6632, 0.5922], ["C", 0.8304, 0.9996, 0.5936], ["C", 0.6685, 0.1671, 0.5924], ["C", 0.8335, 0.4982, 0.5933], ["C", 0.9978, 0.8313, 0.5914], ["C", 0.0013, 0.3338, 0.5918], ["Si", 0.1665, 0.6672, 0.5506], ["Si", 0.3339, 0.9993, 0.5501], ["Si", 0.166, 0.1666, 0.5495], ["Si", 0.3338, 0.5004, 0.5506], ["Si", 0.5003, 0.8337, 0.5504], ["Si", 0.5004, 0.3337, 0.5506], ["Si", 0.6656, 0.6656, 0.5505], ["Si", 0.8323, 0.0, 0.5508], ["Si", 0.6674, 0.1668, 0.5507], ["Si", 0.8333, 0.4992, 0.551], ["Si", 0.9994, 0.8323, 0.55], ["Si", 0.9998, 0.3332, 0.5504], ["C", 0.1667, 0.5, 0.5365], ["C", 0.3333, 0.8333, 0.5365], ["C", 0.1667, 1.0, 0.5365], ["C", 0.3333, 0.3333, 0.5365], ["C", 0.5, 0.6667, 0.5365], ["C", 0.5, 0.1667, 0.5365], ["C", 0.6667, 0.5, 0.5365], ["C", 0.8333, 0.8333, 0.5365], ["C", 0.6667, 1.0, 0.5365], ["C", 0.8333, 0.3333, 0.5365], ["C", 0.0, 0.6667, 0.5365], ["C", 0.0, 0.1667, 0.5365], ["Si", 0.1667, 0.5, 0.4946], ["Si", 0.3333, 0.8333, 0.4946], ["Si", 0.1667, 1.0, 0.4946], ["Si", 0.3333, 0.3333, 0.4946], ["Si", 0.5, 0.6667, 0.4946], ["Si", 0.5, 0.1667, 0.4946], ["Si", 0.6667, 0.5, 0.4946], ["Si", 0.8333, 0.8333, 0.4946], ["Si", 0.6667, 1.0, 0.4946], ["Si", 0.8333, 0.3333, 0.4946], ["Si", 0.0, 0.6667, 0.4946], ["Si", 0.0, 0.1667, 0.4946], ["C", 0.1667, 0.6667, 0.4806], ["C", 0.3333, 0.0, 0.4806], ["C", 0.1667, 0.1667, 0.4806], ["C", 0.3333, 0.5, 0.4806], ["C", 0.5, 0.8333, 0.4806], ["C", 0.5, 0.3333, 0.4806], ["C", 0.6667, 0.6667, 0.4806], ["C", 0.8333, 0.0, 0.4806], ["C", 0.6667, 0.1667, 0.4806], ["C", 0.8333, 0.5, 0.4806], ["C", 0.0, 0.8333, 0.4806], ["C", 0.0, 0.3333, 0.4806], ["Si", 0.1667, 0.6667, 0.4389], ["Si", 0.3333, 0.0, 0.4389], ["Si", 0.1667, 0.1667, 0.4389], ["Si", 0.3333, 0.5, 0.4389], ["Si", 0.5, 0.8333, 0.4389], ["Si", 0.5, 0.3333, 0.4389], ["Si", 0.6667, 0.6667, 0.4389], ["Si", 0.8333, 0.0, 0.4389], ["Si", 0.6667, 0.1667, 0.4389], ["Si", 0.8333, 0.5, 0.4389], ["Si", 0.0, 0.8333, 0.4389], ["Si", 0.0, 0.3333, 0.4389], ["C", 1.0, 0.5, 0.4251], ["C", 0.1667, 0.8333, 0.4251], ["C", 0.0, 0.0, 0.4251], ["C", 0.1667, 0.3333, 0.4251], ["C", 0.3333, 0.6667, 0.4251], ["C", 0.3333, 0.1667, 0.4251], ["C", 0.5, 0.5, 0.4251], ["C", 0.6667, 0.8333, 0.4251], ["C", 0.5, 1.0, 0.4251], ["C", 0.6667, 0.3333, 0.4251], ["C", 0.8333, 0.6667, 0.4251], ["C", 0.8333, 0.1667, 0.4251], ["Si", 1.0, 0.5, 0.3832], ["Si", 0.1667, 0.8333, 0.3832], ["Si", 0.0, 0.0, 0.3832], ["Si", 0.1667, 0.3333, 0.3832], ["Si", 0.3333, 0.6667, 0.3832], ["Si", 0.3333, 0.1667, 0.3832], ["Si", 0.5, 0.5, 0.3832], ["Si", 0.6667, 0.8333, 0.3832], ["Si", 0.5, 1.0, 0.3832], ["Si", 0.6667, 0.3333, 0.3832], ["Si", 0.8333, 0.6667, 0.3832], ["Si", 0.8333, 0.1667, 0.3832], ["C", 0.1667, 0.6667, 0.3693], ["C", 0.3333, 0.0, 0.3693], ["C", 0.1667, 0.1667, 0.3693], ["C", 0.3333, 0.5, 0.3693], ["C", 0.5, 0.8333, 0.3693], ["C", 0.5, 0.3333, 0.3693], ["C", 0.6667, 0.6667, 0.3693], ["C", 0.8333, 0.0, 0.3693], ["C", 0.6667, 0.1667, 0.3693], ["C", 0.8333, 0.5, 0.3693], ["C", 0.0, 0.8333, 0.3693], ["C", 0.0, 0.3333, 0.3693], ["H", 0.1667, 0.6667, 0.3456], ["H", 0.3333, 0.0, 0.3456], ["H", 0.1667, 0.1667, 0.3456], ["H", 0.3333, 0.5, 0.3456], ["H", 0.5, 0.8333, 0.3456], ["H", 0.5, 0.3333, 0.3456], ["H", 0.6667, 0.6667, 0.3456], ["H", 0.8333, 0.0, 0.3456], ["H", 0.6667, 0.1667, 0.3456], ["H", 0.8333, 0.5, 0.3456], ["H", 0.0, 0.8333, 0.3456], ["H", 0.0, 0.3333, 0.3456], ["Si", 0.0004, 0.4983, 0.0001], ["Si", 0.1666, 0.8373, 0.0025], ["Si", 0.9975, 0.9937, 0.9968], ["Si", 0.1634, 0.3277, 0.9987], ["Si", 0.3331, 0.6698, 0.9975], ["Si", 0.3326, 0.1717, 0.998], ["Si", 0.5016, 0.5011, 1.0], ["Si", 0.665, 0.8313, 0.0014], ["Si", 0.4999, 0.0028, 0.0013], ["Si", 0.6675, 0.3332, 0.0001], ["Si", 0.8361, 0.668, 0.0016], ["Si", 0.835, 0.1657, 0.0001], ["C", 0.1663, 0.667, 0.013], ["C", 0.334, 0.0044, 0.0143], ["C", 0.1634, 0.1631, 0.0127], ["C", 0.3324, 0.5, 0.0117], ["C", 0.4981, 0.8326, 0.014], ["C", 0.5009, 0.3346, 0.0135], ["C", 0.6673, 0.6659, 0.014], ["C", 0.834, 0.9985, 0.0134], ["C", 0.6692, 0.1684, 0.0141], ["C", 0.8348, 0.4998, 0.0138], ["C", 0.9987, 0.8333, 0.0148], ["C", 0.0009, 0.3331, 0.0141], ["Si", 0.1667, 0.6663, 0.0553], ["Si", 0.3336, 0.0015, 0.0558], ["Si", 0.1656, 0.1654, 0.0548], ["Si", 0.333, 0.4999, 0.0547], ["Si", 0.499, 0.8328, 0.0556], ["Si", 0.4996, 0.3331, 0.0553], ["Si", 0.6666, 0.6663, 0.0559], ["Si", 0.8342, 0.0001, 0.0553], ["Si", 0.6673, 0.1671, 0.0557], ["Si", 0.8338, 0.4998, 0.0557], ["Si", 0.9995, 0.8339, 0.056], ["Si", 0.0001, 0.3329, 0.0557], ["C", 0.1667, 0.5, 0.0695], ["C", 0.3333, 0.8333, 0.0695], ["C", 0.1667, 1.0, 0.0695], ["C", 0.3333, 0.3333, 0.0695], ["C", 0.5, 0.6667, 0.0695], ["C", 0.5, 0.1667, 0.0695], ["C", 0.6667, 0.5, 0.0695], ["C", 0.8333, 0.8333, 0.0695], ["C", 0.6667, 1.0, 0.0695], ["C", 0.8333, 0.3333, 0.0695], ["C", 0.0, 0.6667, 0.0695], ["C", 0.0, 0.1667, 0.0695], ["Si", 0.1667, 0.5, 0.1113], ["Si", 0.3333, 0.8333, 0.1113], ["Si", 0.1667, 1.0, 0.1113], ["Si", 0.3333, 0.3333, 0.1113], ["Si", 0.5, 0.6667, 0.1113], ["Si", 0.5, 0.1667, 0.1113], ["Si", 0.6667, 0.5, 0.1113], ["Si", 0.8333, 0.8333, 0.1113], ["Si", 0.6667, 1.0, 0.1113], ["Si", 0.8333, 0.3333, 0.1113], ["Si", 0.0, 0.6667, 0.1113], ["Si", 0.0, 0.1667, 0.1113], ["C", 0.1667, 0.6667, 0.1253], ["C", 0.3333, 0.0, 0.1253], ["C", 0.1667, 0.1667, 0.1253], ["C", 0.3333, 0.5, 0.1253], ["C", 0.5, 0.8333, 0.1253], ["C", 0.5, 0.3333, 0.1253], ["C", 0.6667, 0.6667, 0.1253], ["C", 0.8333, 0.0, 0.1253], ["C", 0.6667, 0.1667, 0.1253], ["C", 0.8333, 0.5, 0.1253], ["C", 0.0, 0.8333, 0.1253], ["C", 0.0, 0.3333, 0.1253], ["Si", 0.1667, 0.6667, 0.167], ["Si", 0.3333, 0.0, 0.167], ["Si", 0.1667, 0.1667, 0.167], ["Si", 0.3333, 0.5, 0.167], ["Si", 0.5, 0.8333, 0.167], ["Si", 0.5, 0.3333, 0.167], ["Si", 0.6667, 0.6667, 0.167], ["Si", 0.8333, 0.0, 0.167], ["Si", 0.6667, 0.1667, 0.167], ["Si", 0.8333, 0.5, 0.167], ["Si", 0.0, 0.8333, 0.167], ["Si", 0.0, 0.3333, 0.167], ["C", 1.0, 0.5, 0.1808], ["C", 0.1667, 0.8333, 0.1808], ["C", 0.0, 0.0, 0.1808], ["C", 0.1667, 0.3333, 0.1808], ["C", 0.3333, 0.6667, 0.1808], ["C", 0.3333, 0.1667, 0.1808], ["C", 0.5, 0.5, 0.1808], ["C", 0.6667, 0.8333, 0.1808], ["C", 0.5, 1.0, 0.1808], ["C", 0.6667, 0.3333, 0.1808], ["C", 0.8333, 0.6667, 0.1808], ["C", 0.8333, 0.1667, 0.1808], ["Si", 1.0, 0.5, 0.2227], ["Si", 0.1667, 0.8333, 0.2227], ["Si", 0.0, 0.0, 0.2227], ["Si", 0.1667, 0.3333, 0.2227], ["Si", 0.3333, 0.6667, 0.2227], ["Si", 0.3333, 0.1667, 0.2227], ["Si", 0.5, 0.5, 0.2227], ["Si", 0.6667, 0.8333, 0.2227], ["Si", 0.5, 1.0, 0.2227], ["Si", 0.6667, 0.3333, 0.2227], ["Si", 0.8333, 0.6667, 0.2227], ["Si", 0.8333, 0.1667, 0.2227], ["C", 0.1667, 0.6667, 0.2366], ["C", 0.3333, 0.0, 0.2366], ["C", 0.1667, 0.1667, 0.2366], ["C", 0.3333, 0.5, 0.2366], ["C", 0.5, 0.8333, 0.2366], ["C", 0.5, 0.3333, 0.2366], ["C", 0.6667, 0.6667, 0.2366], ["C", 0.8333, 0.0, 0.2366], ["C", 0.6667, 0.1667, 0.2366], ["C", 0.8333, 0.5, 0.2366], ["C", 0.0, 0.8333, 0.2366], ["C", 0.0, 0.3333, 0.2366], ["H", 0.1667, 0.6667, 0.2603], ["H", 0.3333, 0.0, 0.2603], ["H", 0.1667, 0.1667, 0.2603], ["H", 0.3333, 0.5, 0.2603], ["H", 0.5, 0.8333, 0.2603], ["H", 0.5, 0.3333, 0.2603], ["H", 0.6667, 0.6667, 0.2603], ["H", 0.8333, 0.0, 0.2603], ["H", 0.6667, 0.1667, 0.2603], ["H", 0.8333, 0.5, 0.2603], ["H", 0.0, 0.8333, 0.2603], ["H", 0.0, 0.3333, 0.2603], ["O", 0.8551, 0.6068, 0.9093], ["Hf", 0.3318, 0.3585, 0.9324], ["O", 0.9914, 0.3096, 0.9138], ["N", 0.1932, 0.3221, 0.7013], ["Hf", 0.3218, 0.7119, 0.9175], ["O", 0.8414, 0.6676, 0.9646], ["O", 0.5131, 0.5037, 0.9628], ["Hf", 0.2151, 0.0474, 0.8681], ["O", 0.6438, 0.804, 0.6426], ["O", 0.2254, 0.1403, 0.7419], ["O", 0.3003, 0.2667, 0.7987], ["O", 0.6788, 0.0002, 0.6855], ["Hf", 0.5931, 0.1323, 0.7606], ["O", 0.0408, 0.9424, 0.9005], ["Si", 0.6329, 0.7022, 0.8407], ["N", 0.4681, 0.4916, 0.7357], ["O", 0.0063, 0.0789, 0.7857], ["Hf", 0.4815, 0.405, 0.8213], ["O", 0.9305, 0.4053, 0.8586], ["O", 0.0217, 0.4997, 0.6423], ["O", 0.2388, 0.7314, 0.8159], ["O", 0.9988, 0.4782, 0.9629], ["Hf", 0.7877, 0.0102, 0.7934], ["Si", 0.5084, 0.2752, 0.886], ["O", 0.2007, 0.6726, 0.7436], ["N", 0.5221, 0.4056, 0.9085], ["Si", 0.9947, 0.3318, 0.9497], ["Hf", 0.349, 0.0627, 0.7172], ["O", 0.6607, 0.3143, 0.6435], ["O", 0.047, 0.8613, 0.7603], ["O", 0.3431, 0.6822, 0.6418], ["Hf", 0.0027, 0.0942, 0.9245], ["O", 0.6348, 0.0748, 0.8016], ["O", 0.7079, 0.8282, 0.8157], ["O", 0.321, 0.8533, 0.6975], ["N", 0.6798, 0.3657, 0.8138], ["Si", 0.1252, 0.1482, 0.7146], ["O", 0.2832, 0.9103, 0.8607], ["O", 0.649, 0.789, 0.8711], ["O", 0.0303, 0.7029, 0.7055], ["O", 0.1631, 0.8612, 0.6423], ["Hf", 0.483, 0.8281, 0.6696], ["N", 0.1435, 0.3176, 0.9601], ["O", 0.216, 0.6419, 0.8728], ["O", 0.8199, 0.6649, 0.6417], ["N", 0.6034, 0.5416, 0.788], ["O", 0.8495, 0.1967, 0.6437], ["Hf", 0.679, 0.497, 0.9392], ["Hf", 0.117, 0.4213, 0.8772], ["N", 0.4588, 0.2745, 0.6983], ["Hf", 0.6901, 0.6638, 0.6726], ["O", 0.6687, 0.3133, 0.8747], ["Hf", 0.2836, 0.51, 0.7346], ["Hf", 0.009, 0.7998, 0.9337], ["O", 0.1696, 0.3266, 0.6416], ["N", 0.8464, 0.1718, 0.9611], ["O", 0.3006, 0.1444, 0.6399], ["Si", 0.5575, 0.4034, 0.7241], ["Si", 0.5624, 0.6287, 0.7616], ["O", 0.6585, 0.829, 0.9652], ["Hf", 0.894, 0.7135, 0.7349], ["Hf", 0.3348, 0.3107, 0.6701], ["N", 0.3333, 0.1841, 0.9599], ["Hf", 0.7508, 0.9233, 0.7173], ["N", 0.4457, 0.6939, 0.7652], ["Hf", 0.7441, 0.2343, 0.8358], ["Hf", 0.3475, 0.0194, 0.9413], ["O", 0.0191, 0.6957, 0.851], ["Hf", 0.0421, 0.374, 0.6716], ["Si", 0.148, 0.9954, 0.6551], ["O", 0.7252, 0.7647, 0.7499], ["O", 0.8437, 0.8158, 0.6972], ["O", 0.1882, 0.5644, 0.6956], ["N", 0.3695, 0.9972, 0.7635], ["O", 0.5578, 0.1079, 0.7152], ["O", 0.2001, 0.8112, 0.9179], ["O", 0.6791, 0.0539, 0.86], ["N", 0.5038, 0.0124, 0.9636], ["N", 0.9903, 0.9685, 0.9585], ["Hf", 0.8356, 0.5391, 0.8658], ["O", 0.708, 0.6036, 0.8483], ["O", 0.1666, 0.8564, 0.9666], ["Si", 0.6994, 0.4551, 0.7808], ["O", 0.3306, 0.6801, 0.9613], ["O", 0.7021, 0.5373, 0.7068], ["O", 0.1645, 0.3407, 0.8445], ["O", 0.1459, 0.0152, 0.828], ["O", 0.6762, 0.3471, 0.9636], ["Si", 0.655, 0.9327, 0.8835], ["Si", 0.1898, 0.7466, 0.849], ["N", 0.5174, 0.8817, 0.9082], ["O", 0.5161, 0.0049, 0.643], ["O", 0.2861, 0.5073, 0.9097], ["O", 0.4061, 0.2464, 0.8564], ["O", 0.8537, 0.5672, 0.7656], ["N", 0.609, 0.3297, 0.7526], ["O", 0.0109, 0.998, 0.6405], ["O", 0.4659, 0.5742, 0.8355], ["O", 0.7177, 0.0264, 0.7528], ["O", 0.5558, 0.7286, 0.6962], ["Hf", 0.1778, 0.0331, 0.7832], ["O", 0.9006, 0.2123, 0.8132], ["Si", 0.1769, 0.7017, 0.7088], ["Hf", 0.6588, 0.9846, 0.9437], ["Hf", 0.1163, 0.284, 0.802], ["O", 0.868, 0.3164, 0.6952], ["O", 0.7977, 0.0069, 0.9069], ["O", 0.1569, 0.4061, 0.7674], ["O", 0.9567, 0.0767, 0.7211], ["Hf", 0.6871, 0.1925, 0.6749], ["N", 0.1781, 0.0575, 0.6894], ["Hf", 0.3292, 0.7855, 0.7766], ["O", 0.4932, 0.4871, 0.6452], ["O", 0.4064, 0.1154, 0.9012], ["O", 0.1948, 0.2152, 0.9019]]}, "definitions": "The barrier for holes is the channel's valence edge less the insulator's, and that for electrons is the insulator's conduction edge less the channel's. By our own rule, the glass's valence edge passes over one filled level for every 20 anions, which in oxides usually puts it 0.2 to 0.7 eV under the highest, and with nitrogen can put it further. Its conduction edge passes over up to as many empty levels that are spread over fewer than ten atoms.", "run_times": ["r²SCAN and HSE06 on the channel's crystal (8 atoms): 8 s on 16 vCPUs (Intel Xeon).", "melt, quench and vibrations of the glass with PET-MAD, 6 runs (104 atoms): 2,120 to 2,513 s each on 4 vCPUs (AMD EPYC).", "r²SCAN relaxation of the glass in the DFT code, 6 runs (104 atoms): 270 to 1,382 s each on 16 vCPUs (Intel Xeon).", "levels of the glass in the DFT code, once with HSE06 and twice with dielectric-dependent PBE0, 6 runs (104 atoms): 652 to 1,276 s each on 16 vCPUs (Intel Xeon).", "melt and quench of the insulator on the channel with PET-MAD, 10 runs (283 atoms): 1,268 to 1,896 s each on 16 vCPUs (AMD EPYC).", "r²SCAN relaxation of the stack in the DFT code, 10 runs (379 atoms): 259 to 612 s each on 16 vCPUs (Intel Xeon)."]}